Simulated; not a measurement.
{"reaction": "TiF4 → TiF3 + F", "what": "Loss of F from titanium tetrafluoride as a radical, in the gas", "about": "Each species is calculated as one uncharged molecule in vacuum, in its lowest form found, whatever its form in a real solid, liquid or vapour. Molecules are chosen to fill series, and some have never been made.", "series": ["Loss of F from MF4 as a radical, in the gas", "Loss of X from TiF3X as a radical, in the gas", "Loss of X from TiX4 as a radical, in the gas", "Loss of F from TiF3Z as a radical, in the gas", "Loss of F from TiFZ3 as a radical, in the gas", "Loss of F from TiFₙ(OH)₄₋ₙ as a radical, in the gas", "Loss of F from TiFₙCl₄₋ₙ as a radical, in the gas", "Loss of F from TiFₙCp₄₋ₙ as a radical, in the gas", "Loss of F from TiFₙ as a radical, in the gas"], "method": {"program": "The DFT code, in Gaussian basis sets, with all electrons and scalar relativity (X2C).", "structures": "Shapes, conformers and spins were searched with the learned potential OrbMol-v2. The lowest few of each spin were then relaxed in PBE0-D3(BJ), which also gave the harmonic vibrations. That used x2c-TZVPPall on C and H, and the energies' basis on other atoms.", "energies": "Single points on those structures, each with a search for lower electronic states, in x2c-TZVPPall (quadruple zeta from K on) with added diffuse functions, and with no counterpoise correction. Open shells are unrestricted, and so is a singlet where that lowers it. Each species has the spin that is lowest in ωB97M-V, which is the main method. ωB97M(2) is a double hybrid. Its second-order term can fail badly for a partly filled d shell, above all in the first row.", "CCSD(T)": "On restricted Hartree–Fock orbitals, in x2c-TZVPPall, plus MP2's change on going to x2c-QZVPPall with added diffuse functions. Hf to Hg instead have cc-pwCVTZ-PP and cc-pwCVQZ-PP, with core potentials. The valence is correlated, with any shells just under it, and the rest is frozen. It isn't extrapolated to a complete basis.", "thermal_terms": "An ideal gas at 1 bar, of rigid rotors with PBE0-D3(BJ)'s unscaled harmonic vibrations. The entropy of modes under about 100 cm⁻¹ is damped by Grimme's formula. Only one conformer counts, so entropies and free energies of floppy molecules are rough. All the methods share these terms, and the spin–orbit shift.", "charges_and_bond_orders": "Intrinsic charges and spin populations come from the DFT code's own form of intrinsic atomic orbitals, and bond orders are Wiberg–Mayer indices in similar orbitals.", "spin_orbit_coupling": "Only degenerate radicals' first-order lowering is counted, from their PBE0 orbitals, or for a free atom from the DFT code's built-in PBE atom."}, "check_against_measurements": "On 30 measured transition metals' bond enthalpies (nearly all to F, Cl or methyl, and none of them to Zr or Hf), ωB97M-V is off by a mean of 18 kJ/mol (4.8%), and passes the marks that were set beforehand. Its changes between like molecules are 23% off, and 47 of the 49 clear ones have the right sign. The other methods' mean errors are PBE0-D3(BJ) 3.7%, r²SCAN-D4 6.2%, ωB97M(2) 5.3%, CCSD(T) 3.8% on 25. CCSD(T)'s leaves out 1 case with a free Cu atom or opposed spins, withheld by a rule made after this check showed that such values can be far off.", "check_of_the_search": "Of 139 random reactions that were searched again, with 2.5 times the effort and other random starts, 0 of 263 species and 2 of 32 saddles came out over 4 kJ/mol lower. The largest fall in a barrier was 41 kJ/mol (13%). The reaction enthalpies moved by a mean of 0.1 kJ/mol (0.04%). That leaves out 1 whose repeat hadn't ended.", "products_less_reactants": {"enthalpy_at_298_K_kJ_per_mol": {"ωB97M-V": 541.7, "PBE0-D3(BJ)": 543.2, "r²SCAN-D4": 584.0, "ωB97M(2)": 553.0, "CCSD(T)": 552.2}, "agreement": "The 5 values agree on its sign. They span 42 kJ/mol, or 8% of ωB97M-V's.", "its_parts_kJ_per_mol": {"ωB97M-V electronic energy": 548.2, "spin–orbit shift": -1.7, "PBE0-D3(BJ) zero-point energy": -9.1, "heating to 298 K": 4.3}, "PBE0-D3(BJ)_entropy_at_298_K_J_per_mol_K": 153, "ωB97M-V_Gibbs_energy_at_1_bar_kJ_per_mol": {"298 K": 496, "500 K": 465, "700 K": 435}, "D3(BJ)_dispersion's_part_of_PBE0's_value_kJ_per_mol": 1.9}, "the_broken_bond_in_PBE0-D3(BJ)": {"ligand": "F", "distances_Å": {"Ti–F": 1.741}, "bond_order": 0.9, "relaxed_force_constant_N_per_m": 475, "ligand's_intrinsic_charge_e": -0.45, "ligand's_Bader_charge_e": -0.62, "electronic_energy_to_part_the_unrelaxed_fragments_kJ_per_mol": 581, "their_relaxation_afterwards_kJ_per_mol": {"the rest": -31, "the ligand": 0}}, "ceilings_on_the_rate": {"method": "A rough ceiling, as no path was searched: the equilibrium constant, times the rate at which the two products would rejoin if every collision of hard spheres 5 Å across did so, and at most kT/h. A barrier to rejoining, a change of spin or the need to line up makes the real rate lower, perhaps by powers of ten. It's the forward rate alone, in the high-pressure limit, so a small molecule at a reactor's pressure can be far slower, and a surface far faster. The rates aren't checked against measurements, and an error of 10 kJ/mol changes one 8-fold at 300 °C. The methods share their entropies, whose error can be tenfold too, and isn't in the spread.", "200 °C": {"log10_of_the_rate_per_s": {"ωB97M-V": -41.8, "PBE0-D3(BJ)": -42.0, "r²SCAN-D4": -46.5, "ωB97M(2)": -43.1, "CCSD(T)": -43.0}, "spread_across_methods_in_powers_of_ten": 4.7, "in_ωB97M-V": {"set_by": "the products' parting", "ΔH_kJ_per_mol": 542, "log10_of_the_prefactor_of_exp(−ΔH/RT)_per_s": 18.1}}, "300 °C": {"log10_of_the_rate_per_s": {"ωB97M-V": -31.4, "PBE0-D3(BJ)": -31.6, "r²SCAN-D4": -35.3, "ωB97M(2)": -32.5, "CCSD(T)": -32.4}, "spread_across_methods_in_powers_of_ten": 3.9, "in_ωB97M-V": {"set_by": "the products' parting", "ΔH_kJ_per_mol": 543, "log10_of_the_prefactor_of_exp(−ΔH/RT)_per_s": 18.0}}, "400 °C": {"log10_of_the_rate_per_s": {"ωB97M-V": -24.1, "PBE0-D3(BJ)": -24.3, "r²SCAN-D4": -27.4, "ωB97M(2)": -25.0, "CCSD(T)": -25.0}, "spread_across_methods_in_powers_of_ten": 3.3, "in_ωB97M-V": {"set_by": "the products' parting", "ΔH_kJ_per_mol": 543, "log10_of_the_prefactor_of_exp(−ΔH/RT)_per_s": 18.0}}}, "species": [{"species": "TiF4", "name": "titanium tetrafluoride", "formula": "F4Ti", "spin": "singlet", "starts_relaxed": {"by the learned potential": 16, "by DFT, until clearly higher": 3}, "in_PBE0-D3(BJ)": {"bonds_to_the_centre": [{"ligand": "F", "count": 4, "distances_Å": {"Ti–F": 1.741}, "bond_order": 0.9, "relaxed_force_constant_N_per_m": 475, "ligand's_intrinsic_charge_e": -0.45}], "angles_degrees": {"F–Ti–F": [109]}, "centre's_charge_e": {"intrinsic": 1.79, "Bader": 2.48}, "dipole_moment_D": 0.0, "highest_filled_level_eV": -12.5, "orbital_gap_eV": 9.49, "zero_point_energy_kJ_per_mol": 25.0, "entropy_at_298_K_J_per_mol_K": 307, "strongest_harmonic_infrared_bands_[cm⁻¹,km/mol]": [[219, 54], [805, 778]], "atoms_Å": "Ti 0.000 0.000 0.000; F 1.258 -0.965 -0.717; F 0.548 1.645 0.156; F -0.392 -0.633 1.573; F -1.415 -0.046 -1.013"}}, {"species": "TiF3", "name": "titanium trifluoride", "formula": "F3Ti", "spin": "doublet", "⟨S²⟩_in_ωB97M-V": 0.751, "starts_relaxed": {"by the learned potential": 16, "by DFT, until clearly higher": 5}, "in_PBE0-D3(BJ)": {"bonds_to_the_centre": [{"ligand": "F", "count": 3, "distances_Å": {"Ti–F": 1.77}, "bond_order": 0.83, "relaxed_force_constant_N_per_m": 420, "ligand's_intrinsic_charge_e": -0.52}], "angles_degrees": {"F–Ti–F": [120]}, "centre's_charge_e": {"intrinsic": 1.55, "Bader": 2.05}, "centre's_intrinsic_spin_population": 1.03, "dipole_moment_D": 0.0, "highest_filled_level_eV": -7.24, "orbital_gap_eV": 4.79, "zero_point_energy_kJ_per_mol": 15.9, "entropy_at_298_K_J_per_mol_K": 301, "strongest_harmonic_infrared_bands_[cm⁻¹,km/mol]": [[106, 44], [178, 24], [767, 549]], "atoms_Å": "Ti 0.000 0.000 0.000; F -0.369 0.839 -1.515; F -1.236 -0.137 1.259; F 1.605 -0.702 0.255"}}, {"species": "F", "name": "fluorine atom", "formula": "F", "smiles": "[F]", "spin": "doublet", "⟨S²⟩_in_ωB97M-V": 0.752}], "run_times": ["search over shapes, conformers and spins, with the learned potential OrbMol-v2, 2 runs (4 to 5 atoms): 14 to 18 s each on 4 vCPUs (AMD EPYC).", "PBE0-D3(BJ) relaxations and vibrations, in the DFT code, 3 runs (1 to 5 atoms): 4 to 388 s each on 4 vCPUs (AMD EPYC).", "single points in four functionals, with PBE0's charges and bond orders, in the DFT code, 3 runs (1 to 5 atoms): 3 to 85 s each on 4 vCPUs (AMD EPYC).", "CCSD(T) in a triple-zeta basis, and MP2 in a quadruple-zeta one, in the DFT code, 2 runs (4 to 5 atoms): 19 to 79 s each on 8 vCPUs (AMD EPYC).", "CCSD(T) in a triple-zeta basis, and MP2 in a quadruple-zeta one, in the DFT code (1 atoms): 4 s on 4 vCPUs (AMD EPYC).", "PBE0-D3(BJ) single points of the two unrelaxed fragments, in the DFT code (4 atoms): 10 s on 4 vCPUs (AMD EPYC)."]}